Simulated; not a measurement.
{"formula": "Ta4NiSi", "space_group": "P4/mcc", "property": "relaxed structure and formation energy", "method": {"name": "r²SCAN", "program": "our DFT code", "known_error": "On alloys and other crystals with few anions or none in our tests, it missed measured formation enthalpies by 0.05 eV per atom and volumes by 1.5% on average. Its competing phases and elements may have used any of our builds. Put on one zero, their energies agreed within 0.13 meV per atom in nine of ten, but about one magnetic run in fifty ended in another state."}, "notes": ["A learned potential took the relaxation's first steps, and DFT finished it. No distortion of lower symmetry was looked for, except any that an order of spins or orbitals brings, so the crystal may be unstable against one.", "The values with spin–orbit coupling rest on a further run, with no atom moved. All the others leave it out. In our tests on six compounds, our DFT code and VASP differed by 0.01 eV per atom on average in the coupling's effect on the formation energy.", "The hull is built from a list of measured and predicted phases of these elements, in the same method. Most of those were relaxed by a learned potential and then loosely by DFT, which in a few left the potential's cell as it was.", "In our tests the cohesive energies of 22 transition metals missed by 0.4 eV per atom on average, and a compound carries its elements' errors in proportion.", "The states at the Fermi level are averaged over about 0.1 eV.", "The formation energy is relative to bcc Ta, ferromagnetic fcc Ni and diamond Si."], "values": {"formation_energy_eV_per_atom": -0.441, "energy_above_hull_meV_per_atom": 53, "cohesive_energy_eV_per_atom": 7.3, "band_gap_eV": 0.0, "states_at_fermi_level_per_eV_per_atom": 0.69, "unenhanced_sommerfeld_coefficient_mJ_per_K2_per_mol_of_atoms": 1.63, "density_g_per_cm3": 14.23, "volume_Å3_per_atom": 15.76, "magnetic_order": "none", "formation_energy_with_spin_orbit_eV_per_atom": -0.453, "band_gap_with_spin_orbit_eV": 0.0, "states_at_fermi_level_with_spin_orbit_per_eV_per_atom": 0.62, "dimensions_of_bonding": 3, "is_polar": false, "nearest_neighbours_Å": {"Ni–Ni": 2.45, "Si–Si": 2.45, "Ta–Ni": 2.6}, "neighbours": {"Ta": "2 Ni at 2.60 Å, 2 Si at 2.68 Å and 11 Ta at 2.81 to 3.37 Å", "Ni": "2 Ni at 2.45 Å and 8 Ta at 2.60 Å", "Si": "2 Si at 2.45 Å and 8 Ta at 2.68 Å"}, "lowest_mixture_of_other_formulas": [{"formula": "Ta2Ni", "space_group": "I4/mcm", "share_of_atoms": 0.5, "formation_energy_eV_per_atom": -0.253, "structure_is_from": "the Materials Project"}, {"formula": "Ta2Si", "space_group": "I4/mcm", "share_of_atoms": 0.5, "formation_energy_eV_per_atom": -0.611, "structure_is_from": "the Materials Project"}], "energy_above_that_mixture_meV_per_atom": -10}, "structure": {"cell": {"a": 6.214, "c": 4.899}, "sites": [["Ta", "8m", 0.1542, 0.3347, 0], ["Ni", "2a", 0, 0, 0.25], ["Si", "2c", 0.5, 0.5, 0.25]], "relaxed_in": "r²SCAN", "before_relaxation": {"source": "a calculated one, made by putting other elements into a structure from the Materials Project or the Crystallography Open Database and relaxing it with the learned potential PET-OMat", "space_group": "P4/mcc", "cell": {"a": 6.224, "c": 4.952}, "sites": [["Ta", "8m", 0.1549, 0.337, 0], ["Ni", "2a", 0, 0, 0.25], ["Si", "2c", 0.5, 0.5, 0.25]]}}, "notes_on_the_results": {"notes": ["The crystal lies 53 meV per atom above another structure of this formula, one from OQMD in space group I422. That structure has a formation energy of −0.495 eV per atom and 15.8 Å³ per atom, and is listed with 6 atoms in its primitive cell. On its own mesh of k-points, that structure's gap is zero in r²SCAN.", "The relaxed crystal is itself among the listed phases, one built by analogy.", "No lower state came from starting with parallel or opposed spins."]}, "run_times": {"relaxation_and_ground_state": ["Our DFT code, r²SCAN single point, 13 runs: from 6 s (12 atoms, 200 k-points, light settings) to 44 s (24 atoms, 100 k-points, spin-polarised, light settings) on 4 vCPUs, summing to 4.8 min.", "Our DFT code, r²SCAN relaxation (12 atoms, 180 k-points, 6 steps): 42 s on 4 vCPUs (Intel Xeon Platinum 8259CL).", "Our DFT code, r²SCAN single point with band energies (12 atoms, 250 k-points, bands at 138 k-points): 32 s on 4 vCPUs (Intel Xeon 6975P-C).", "Our DFT code, r²SCAN single point with density of states (12 atoms, 108 k-points, 864-point k-mesh for the density of states): 31 s on 4 vCPUs (Intel Xeon Platinum 8488C).", "Our DFT code, r²SCAN+SOC single point with density of states (12 atoms, 108 k-points, 864-point k-mesh for the density of states): 39 s on 4 vCPUs (Intel Xeon 6975P-C).", "Together these used 29 vCPU-minutes."]}}